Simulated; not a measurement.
{"formula": "Ag2Ga2Se3S", "space_group": "C2", "property": "point defect", "of": {"defect": "Ag vacancy"}, "method": {"name": "HSE06 supercell at one k-point, with the atoms held where r²SCAN left them after a search in PBEsol, and corrected for its size", "program": "VASP 6.6.1, with our DFT code for the band gap and the permittivities, and pydefect 0.10.1 for the correction", "known_error": "This sort of defect wasn't checked systematically, but donors' levels deeper than 0.1 eV were 0.3 eV from measured ones on average, and anion vacancies' 0.5 eV."}, "notes": ["Charges from +1 to −1 were calculated, in a supercell of 48 atoms whose images lie 10.9 Å apart. There, at one mean-value k-point, away from Γ, VASP relaxed six defect structures with PBEsol, and then, with r²SCAN, the best at each charge that the defect held. A relaxation stops, often at its first step in the second functional, once it is predicted to gain under 4 meV more in the first or 8 meV in the second, and that gain is counted. One that runs out of steps may have up to 50 meV left. The size correction (after Kumagai and Oba) uses a static permittivity of 10.1 to 10.4 by axis.", "A shallow level's depth isn't the hybrid's own, since the model takes its mass and permittivity from the study in r²SCAN.", "The remaining notes are on the crystal's structure and ground state.", "r²SCAN puts Cu's and Ag's filled d levels too high, so such a compound's gap is typically 0.6 to 1.1 eV too narrow, and can close."], "caution": "Some of these results are doubtful; see the notes after them.", "structure": {"cell": {"a": 12.29, "b": 6.011, "c": 5.883, "beta": 118.43}, "sites": [["Ag", "4c", 0.1139, 0, 0.8276], ["Ga", "4c", 0.1246, 0.4961, 0.3764], ["Se", "2a", 0, 0.7206, 0], ["Se", "4c", 0.2429, 0.2359, 0.2699], ["S", "2b", 0, 0.3002, 0.5]], "relaxed_in": "r²SCAN", "starting_structure": "a calculated one from the Materials Project"}, "values": {"host_band_gap_eV": 1.64, "stable_charges": [0, -1], "transition_levels": [{"charges": "0/-1", "above_valence_band_eV": 0.06, "below_conduction_band_eV": 1.59, "kind": "shallow acceptor"}]}, "ground_state": {"method": "r²SCAN", "program": "our DFT code", "energy_above_hull_meV_per_atom": 2, "magnetic_order": "none"}, "notes_on_the_results": {"notes": ["VASP then ran HSE06 on two of the defect's structures and on the perfect cell, with the atoms held. Those are the states that were stable in r²SCAN or might become so, and the hybrid hasn't tested any other charge. The valence-band top is the perfect cell's highest level, moved by r²SCAN's step from its k-point to the true top, and the gap of 1.6 eV is HSE06's by our DFT code.", "As the Fermi level rises through the gap, the defect's charge goes from 0 to −1. (0/−1) is shallow: no deeper state of its hole was found, and a hydrogen-like model with a calculated band mass of 0.44 free-electron masses binds it by roughly 0.056 eV. No positive state was found to be stable in the gap.", "Counting from the valence-band top, the study from r²SCAN's energies, in the same gap, has (0/−1) shallow, about 0.056 eV from the valence-band top by a hydrogen-like model.", "At a charge of −1, its nearest S (at first 2.52 Å away) moves about 0.15 Å inwards, and its 3 nearest Se (at first 2.63 to 2.71 Å away) move about 0.2 Å inwards.", "In HSE06 some of the charge is in a band at a charge of 0, so that state is left out.", "These further numbers aren't settled. A state at a charge of 0 isn't counted, since some of the charge is in a band. If it is counted, then by HSE06's own states, at 0 and −1, (0/−1) lies 0.06 eV above the valence-band top. The energy of so spread a hole depends on the cell. At its one k-point, the perfect crystal's highest filled level lies 0.19 eV below the valence-band top, and the hole gains up to 0.11 eV by exchange with itself."]}, "run_times": {"this_property": ["Our DFT code, r²SCAN single point (8 atoms, 60 k-points): 11 s on 4 vCPUs (AMD EPYC).", "Our DFT code, HSE06 single point with band energies (8 atoms, 75 k-points, bands at 1 k-point): 1.7 min on 16 vCPUs (AMD EPYC).", "Our DFT code, r²SCAN single point with band energies (8 atoms, 5×5×5 k-mesh, bands at 4 k-points): 20 s on 4 vCPUs (AMD EPYC).", "Our DFT code, r²SCAN DFPT Γ-point phonons, permittivity and Born charges with their ground state (8 atoms, 135 k-points, 594-point k-mesh for the density and further k-points of its own for the field's response): 5.2 min on 16 vCPUs (AMD EPYC).", "pydefect, finite-size charge corrections, 6 runs: 2 s each on 4 vCPUs (AMD EPYC), summing to 12 s.", "Its runs, timed or not, include those on the perfect crystal, and the semilocal search for the defect's structures."]}}